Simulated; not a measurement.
{"formula": "Y6Ag2S", "space_group": "P2_1/c", "property": "plasma frequency and Fermi velocity", "method": {"name": "r²SCAN", "program": "The DFT code and BoltzTraP2 26.3.1", "known_error": "In our tests on 28 metals, its plasma frequencies missed the measured ones by 13% in the median and were mostly too high, most of all in the magnets Fe and FeSn, at 1.7 and 2.6 times the measured."}, "notes": ["BoltzTraP2 interpolated the bands from 888 irreducible k-points. The sums over the Fermi surface are at 300 K, without spin–orbit coupling. The plasma frequency is Drude's, unscreened. All electrons are taken to have one mean free path λ, which isn't calculated. Correlations that make electrons heavier are left out.", "These are the figures of the magnetic order that is given, and can change much with that order."], "caution": "The crystal's structure or ground state is in some doubt; see the notes after the results.", "values": {"plasma_frequency_eV": 1.3, "rms_fermi_velocity_1e5_m_per_s": 1.46, "resistivity_times_mean_free_path_1e-16_ohm_m2": 46.6, "lowest_plasma_frequency_eV": 1.17, "highest_plasma_frequency_eV": 1.37, "resistivity_times_mean_free_path_along_best_axis_1e-16_ohm_m2": 42.3, "resistivity_times_mean_free_path_along_worst_axis_1e-16_ohm_m2": 57.9, "spin_polarisation_of_current_percent": -29}, "structure": {"cell": {"a": 6.603, "b": 7.384, "c": 11.94, "beta": 121.4}, "sites": [["Y", "4e", 0.112, 0.033, 0.2545], ["Y", "4e", 0.2305, 0.6748, 0.061], ["Y", "4e", 0.3946, 0.1957, 0.0624], ["Ag", "4e", 0.3226, 0.1073, 0.7602], ["S", "2a", 0, 0, 0]], "relaxed_in": "r²SCAN", "starting_structure": "a calculated one from the Alexandria database"}, "ground_state": {"method": "r²SCAN", "program": "dft", "energy_above_hull_meV_per_atom": 29, "magnetic_order": "ferromagnetic", "kind_of_order_is_decided_in_this_method": false}, "notes_on_the_results": {"notes": ["The plasma frequency is 1.37 eV along b, 1.35 normal to the ab plane and 1.17 along a, with a root mean square of 1.30.", "The resistivity times λ is 42.3 × 10⁻¹⁶ Ω m² along b, 42.5 at 6° from the normal to the ab plane and 57.9 at 6° from a, with a harmonic mean of 46.6.", "The mean plasma frequency is 0.78 eV for the majority spin and 1.04 eV for the minority spin, which add in squares. In these sums the two spins have 0.43 and 0.41 states per eV and atom, with root-mean-square velocities of 1.22 and 1.68 × 10⁵ m/s. With one relaxation time, the current's spin polarisation is 29%, in favour of the minority spin.", "The remaining notes are on the crystal's structure and ground state.", "The magnetic order is undecided, since a rougher run with opposed spins, which are slight within the atomic spheres, ended near or below parallel spins and wasn't followed up. DFT often gives a metal weak moments that the real one lacks, so this one's may not be real."]}, "run_times": {"this_property": ["r²SCAN single point with band energies, 8 runs (18 atoms, 200 k-points, spin-polarised): from 1.7 min (bands at 53 k-points) to 4.7 min (bands at 320 k-points) on 16 vCPUs (AMD EPYC), summing to 22 min.", "BoltzTraP2, band interpolation and Boltzmann transport, 4 runs (18 atoms): from 4 s (22 bands, 335 irreducible k-points) to 9 s (23 bands, 888 irreducible k-points) on 4 vCPUs (AMD EPYC), summing to 23 s.", "Together these used 6.0 vCPU-hours."]}}